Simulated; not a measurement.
{"formula": "K3AcPu2Te6", "space_group": "C2/m", "property": "orbital make-up of the electronic states", "method": {"name": "r²SCAN+rVV10, with Löwdin's projections of the states", "program": "our DFT code", "known_error": "In our tests on 61 crystals, our DFT code and VASP agreed within 0.05 eV on a centre and 1 point on a share nine times in ten, but another choice of orbitals often changes a share by 10 to 60% of itself, and typically moves a centre by 0.1 eV, or by 0.3 for an early metal's d and 0.7 for a metal's p."}, "notes": ["Our DFT code projects the states on free atoms' orbitals, made orthogonal by Löwdin's method, and our own script averages over energy, so counts and shares are approximate.", "A shell's centre is the mean energy of the middle 80% of its filled states, over all its element's atoms, and its marks are the means around their 10% and 90% points. Its count includes its share of the bonds, so a formally empty shell has one too.", "Energies are from the valence-band top, and states are counted down to −12 eV, or −17 for K 3p, Ac 6d, Pu 6d, Te 5s and Te 5p. A shell may have gaps between its marks, so its centre is a mean and needn't be a level. Weight in a distant band can pull a mark far out, and the centre too.", "In reality the 5f states of Pu are much changed by spin–orbit coupling and by correlation, which are left out, so their figures are only a rough guide.", "The shares of the highest filled and the lowest empty state are means over any states that are degenerate with them. Those within 0.3 eV can differ, since a flatter band nearby can outweigh that state.", "The rest of the states lies in shells that aren't named, such as most elements' outer s, or in no orbital, as between the atoms. Most metals' empty p shells aren't projected on, so their neighbours' counts and shares take in part of that weight.", "The d shells of Ac and Pu are wide enough to take in part of the neighbours' states, so their weight in the filled states can be too high.", "The f shell of Ac is empty in the free atom, so its count is mixed in from other states, and its weight in the filled states depends much on the projection.", "These states are calculated without spin–orbit coupling, which would split Te 5p.", "The remaining notes are on the crystal's structure and ground state.", "A partly filled 5f shell has several states in r²SCAN, and a calculation can end in one that is up to 0.1 eV per atom above the lowest, with another gap and another ranking of the magnetic orders.", "With moments on an open 5f shell, the gap in r²SCAN+rVV10 was typically one to two thirds of HSE06's in our tests, both without spin–orbit coupling, which may narrow them.", "r²SCAN+rVV10 can choose the wrong magnetic order, or give one to a crystal that really has none."], "caution": "The crystal's structure or ground state is in some doubt; see the notes after the results.", "structure": {"cell": {"a": 8.081, "b": 14.017, "c": 8.494, "beta": 108.52}, "sites": [["K", "2a", 0, 0, 0], ["K", "4g", 0, 0.3368, 0], ["Ac", "2d", 0, 0.5, 0.5], ["Pu", "4h", 0, 0.1672, 0.5], ["Te", "4i", 0.2264, 0, 0.7181], ["Te", "8j", 0.2467, 0.3269, 0.7188]], "relaxed_in": "r²SCAN+rVV10", "starting_structure": "a calculated one from the Alexandria database"}, "values": {"filled_shells": {"K 3p": {"electrons_per_atom": 6.0, "centre_eV": -13.86, "lower_mark_eV": -13.9, "upper_mark_eV": -13.8}, "Ac 6d": {"electrons_per_atom": 1.9, "centre_eV": null, "lower_mark_eV": null, "upper_mark_eV": -1.2}, "Ac 5f": {"electrons_per_atom": 0.4, "centre_eV": -2.43, "lower_mark_eV": -10.0, "upper_mark_eV": -0.7}, "Pu 6d": {"electrons_per_atom": 2.0, "centre_eV": null, "lower_mark_eV": null, "upper_mark_eV": -1.4}, "Pu 5f": {"electrons_per_atom": 5.3, "centre_eV": -0.7, "lower_mark_eV": -1.6, "upper_mark_eV": -0.2}, "Te 5s": {"electrons_per_atom": 1.7, "centre_eV": -10.12, "lower_mark_eV": -10.4, "upper_mark_eV": -9.8}, "Te 5p": {"electrons_per_atom": 4.7, "centre_eV": -1.72, "lower_mark_eV": -2.8, "upper_mark_eV": -0.8}}, "shares_within_0.3_eV_of_the_valence_band_top_percent": {"Pu 5f": 84, "Te 5p": 14, "Ac 6d": 1, "Pu 6d": 1, "the rest": 1}, "shares_within_0.3_eV_of_the_conduction_band_bottom_percent": {"Pu 5f": 88, "Te 5p": 8, "Pu 6d": 1, "Ac 6d": 1, "the rest": 1}, "shares_of_the_highest_filled_state_percent": {"Te 5p": 60, "Pu 5f": 34, "Ac 5f": 3, "Ac 6d": 1, "Pu 6d": 1, "the rest": 1}, "shares_of_the_lowest_empty_state_percent": {"Pu 5f": 95, "Te 5p": 3, "Pu 6d": 1, "Ac 6d": 1, "the rest": 1}}, "ground_state": {"method": "r²SCAN+rVV10", "program": "our DFT code", "energy_above_hull_meV_per_atom": 4, "magnetic_order": "antiferromagnetic", "kind_of_order_is_decided_in_this_method": false}, "notes_on_the_results": {"notes": ["Part of Ac 6d lies far down, among the s bands, which pull its lower mark down to −10.2 eV, and can pull its centre too, which comes out at −2.86 eV, so neither is given as a value.", "Part of Pu 6d lies far down, among the s bands, which pull its lower mark down to −10.2 eV, and can pull its centre too, which comes out at −3.21 eV, so neither is given as a value.", "The highest energy at which K 3p holds most of the states is −13.81 eV, and the next band begins 3.00 eV above that.", "The remaining notes are on the crystal's structure and ground state.", "The ground state's moments on plutonium are the spins alone, without the orbital moments that spin–orbit coupling brings. The real moments on plutonium, and their order, may be quite different, or they may vanish.", "In its magnetic order, a distortion strains the crystal by up to 0.5%, which is averaged out in the structure that is given.", "The ground state's band edges weren't searched for again with spin–orbit coupling, so its gap with that may be too wide."]}, "run_times": {"this_property": ["Our DFT code, r²SCAN+rVV10 single point with density of states, with its SCF unconverged (24 atoms, 48 k-points, 240-point k-mesh for the density of states, spin-polarised): 5.0 min on 16 vCPUs (AMD EPYC).", "Our DFT code, r²SCAN+rVV10 single point with density of states (24 atoms, 48 k-points, 240-point k-mesh for the density of states, spin-polarised): 21 min on 32 vCPUs (Intel Xeon).", "Together these used 13 vCPU-hours."]}}